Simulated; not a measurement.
{"formula": "KGdThTe6", "space_group": "Amm2", "property": "Mössbauer parameters", "of": {"nucleus": "155Gd"}, "method": {"name": "r²SCAN+rVV10", "program": "dft", "known_error": "In our tests its isomer shifts missed 17 measured ones by 0.02 mm/s on average, of a range of 0.7."}, "notes": ["The parameters are for atoms at rest. Velocities are for the γ ray of 86.5 keV. The coupling is eQVzz, for the ground level's tabulated quadrupole moment Q of +1270 mb (Stone, IAEA, INDC(NDS)-0833, 2021).", "The isomer shift is against a source in SmPd₃, from the density at the nucleus by a straight line that is fitted to the measured shifts of 17 sites. Thirteen of those sites are in closely related silicides, and none is in an oxide. In our tests on three metals, Vzz was 0.4 to 1.6 times the measured one.", "Spin–orbit coupling is left out, which can move the gradients at and beside Gd, Th and Te. In our tests it moved some heavy elements' by next to nothing, and Bi's in Bi₂Se₃ by over half.", "The gradients are those of the magnetic state, whose order, uneven filling of the orbitals or slight distortion can give a site a gradient or an asymmetry that the structure's symmetry forbids.", "The remaining notes are on the crystal's structure and ground state.", "r²SCAN+rVV10 can choose the wrong magnetic order, or give one to a crystal that really has none."], "caution": "The crystal's structure or ground state is in some doubt; see the notes after the results.", "values": {"sites": {"Gd": {"isomer_shift_mm_per_s": 0.64, "quadrupole_coupling_mm_per_s": 0.72, "Vzz_1e21_V_per_m2": 1.63, "asymmetry": 0.62, "Vzz_axis": "along c"}}}, "structure": {"cell": {"a": 6.201, "b": 4.425, "c": 23.496}, "sites": [["K", "2a", 0, 0, 0], ["Gd", "2a", 0, 0, 0.1841], ["Th", "2b", 0.5, 0, 0.8192], ["Te", "2a", 0, 0, 0.7799], ["Te", "2b", 0.5, 0, 0.2257], ["Te", "4c", 0.2247, 0, 0.6048], ["Te", "4c", 0.2758, 0, 0.4015]], "relaxed_in": "r²SCAN+rVV10", "starting_structure": "a calculated one, made by putting other elements into a structure from the Materials Project or the Crystallography Open Database and relaxing it with the learned potential PET-OMat"}, "ground_state": {"method": "r²SCAN+rVV10", "program": "dft", "energy_above_hull_meV_per_atom": 37, "magnetic_order": "ferromagnetic", "kind_of_order_is_decided_in_this_method": false}, "notes_on_the_results": {"notes": ["No hyperfine field is given, since in our tests at Eu and Gd its contact part was 3 to 8 times the whole measured field.", "The remaining notes are on the crystal's structure and ground state.", "The magnetic order is undecided, since the lowest states are too close to rank with confidence.", "In r²SCAN+rVV10, a gap as narrow as this crystal's is often half the real one, or less."]}, "run_times": {"this_property": ["r²SCAN+rVV10 single point with electric field gradients (9 atoms, 336 k-points, spin-polarised): 2.0 min on 16 vCPUs (Intel Xeon)."]}}